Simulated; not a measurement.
{"formula": "FePt4", "space_group": "R-3m", "property": "relaxed structure and formation energy", "method": {"name": "r²SCAN", "program": "our DFT code", "known_error": "On magnetic metals in our tests, it missed measured formation enthalpies by 0.08 eV per atom and volumes by 2% on average. Its competing phases and elements may have used any of our builds. Put on one zero, their energies agreed within 0.13 meV per atom in nine of ten, but about one magnetic run in fifty ended in another state."}, "notes": ["A learned potential took the relaxation's first steps, and DFT finished it. No distortion of lower symmetry was looked for, except any that an order of spins or orbitals brings, so the crystal may be unstable against one.", "The values with spin–orbit coupling rest on a further run, with no atom moved and the spins started along c. All the others leave it out. In our tests on six compounds, our DFT code and VASP differed by 0.01 eV per atom on average in the coupling's effect on the formation energy.", "The hull is built from a list of measured and predicted phases of these elements, in the same method. Most of those were relaxed by a learned potential and then loosely by DFT, which in a few left the potential's cell as it was.", "In our tests the cohesive energies of 22 transition metals missed by 0.4 eV per atom on average, and a compound carries its elements' errors in proportion.", "The states at the Fermi level are averaged over about 0.1 eV.", "A label such as Pt1 counts that element's sites, in the structure's order.", "The formation energy is relative to ferromagnetic bcc Fe and fcc Pt.", "r²SCAN puts the magnetic metals Cr, Fe and Co too low in energy beside many of their compounds, so one that has been made can seem unstable, most of all where that element is among its competing phases. In our tests, the formation energies of CoSb, Co₂P, Zr₂Co, HfCo₂, FeGe, FeSi and Cr₃Si lay about 0.1 to 0.2 eV per atom above measured ones, but those of Pt's alloys with Cr or Fe (CrPt₃, FePt, FePt₃ and Fe₃Pt) lay about as far below.", "r²SCAN can give a metal moments that are too large, or that the real one lacks, and can choose the wrong order."], "structure": {"cell": {"a": 2.754, "c": 33.817}, "sites": [["Fe", "3a", 0, 0, 0], ["Pt", "6c", 0, 0, 0.2014], ["Pt", "6c", 0, 0, 0.3948]], "relaxed_in": "r²SCAN", "before_relaxation": {"source": "a guess, made by putting other elements into another crystal's structure, and relaxing or resizing it with learned potentials", "space_group": "R-3m", "cell": {"a": 2.757, "c": 33.791}, "sites": [["Fe", "3a", 0, 0, 0], ["Pt", "6c", 0, 0, 0.2014], ["Pt", "6c", 0, 0, 0.3947]]}}, "values": {"formation_energy_eV_per_atom": -0.142, "energy_above_hull_meV_per_atom": 112, "cohesive_energy_eV_per_atom": 5.62, "band_gap_eV": 0.0, "states_at_fermi_level_per_eV_per_atom": 0.94, "unenhanced_sommerfeld_coefficient_mJ_per_K2_per_mol_of_atoms": 2.21, "density_g_per_cm3": 18.76, "volume_Å3_per_atom": 14.8, "magnetic_order": "ferromagnetic", "kind_of_order_is_decided_in_this_method": true, "net_moment_μB_per_formula_unit": 4.05, "formation_energy_with_spin_orbit_eV_per_atom": -0.129, "band_gap_with_spin_orbit_eV": 0.0, "states_at_fermi_level_with_spin_orbit_per_eV_per_atom": 0.96, "dimensions_of_bonding": 3, "is_polar": false, "nearest_neighbours_Å": {"Fe–Pt": 2.62, "Pt–Pt": 2.75}, "neighbours": {"Fe": "6 Pt at 2.62 Å and 6 Fe at 2.75 Å [cuboctahedron]", "Pt1": "12 Pt (6 at 2.75, 3 at 2.83 and 3 at 2.86 Å) [cuboctahedron]", "Pt2": "3 Fe at 2.62 Å and 9 Pt (6 at 2.75 and 3 at 2.86 Å) [cuboctahedron]"}, "lowest_mixture_of_other_formulas": [{"formula": "FePt5", "space_group": "Cmmm", "share_of_atoms": 0.6, "formation_energy_eV_per_atom": -0.225, "structure_is_from": "OQMD"}, {"formula": "FePt3", "space_group": "Pm-3m", "share_of_atoms": 0.4, "formation_energy_eV_per_atom": -0.297, "structure_is_from": "the Materials Project"}], "energy_above_that_mixture_meV_per_atom": 112}, "notes_on_the_results": {"notes": ["Another structure of this formula, one from Alexandria in space group I4/m, lies 47 meV per atom below the crystal. That structure has a formation energy of −0.189 eV per atom and 14.8 Å³ per atom, and is listed with 5 atoms in its primitive cell. On its own mesh of k-points, that structure's gap is zero in r²SCAN.", "The relaxed crystal is itself among the listed phases, one built by analogy with a form of OsPt₄."]}, "run_times": {"relaxation_and_ground_state": ["The learned potential PET-OMat, first guess at the structure, which DFT may not use (5 atoms): 9 s on 4 vCPUs (AMD EPYC).", "Our DFT code, r²SCAN single point, 9 runs: from 6 s (5 atoms, 675 k-points, light settings) to 27 s (5 atoms, 1,568 k-points, spin-polarised) on 4 vCPUs (AMD EPYC), summing to 2.0 min.", "Our DFT code, r²SCAN single point, 7 runs (spin-polarised): from 13 s (10 atoms, 784 k-points) to 75 s (20 atoms, 400 k-points, light settings) on 16 vCPUs (AMD EPYC), summing to 3.9 min.", "Our DFT code, r²SCAN relaxation, 3 runs (spin-polarised, 5 steps): from 11 s (5 atoms, 675 k-points) to 20 s (10 atoms, 320 k-points) on 16 vCPUs (AMD EPYC), summing to 46 s.", "Our DFT code, r²SCAN single point with band energies (5 atoms, 1,568 k-points, bands at 315 k-points, spin-polarised): 19 s on 16 vCPUs (AMD EPYC).", "Our DFT code, r²SCAN single point with density of states (5 atoms, 289 k-points, 2,312-point k-mesh for the density of states, spin-polarised): 20 s on 4 vCPUs (AMD EPYC).", "Our DFT code, r²SCAN+SOC single point with density of states (5 atoms, 289 k-points, 2,312-point k-mesh for the density of states): 20 s on 16 vCPUs (AMD EPYC).", "Together these used 95 vCPU-minutes."]}}